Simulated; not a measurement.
{"reaction": "SiH2I2 → SiHI2 + H", "what": "Loss of H from diiodosilane as a radical, in the gas", "about": "Each species is calculated as one uncharged molecule in vacuum, in its lowest form found, whatever its form in a real solid, liquid or vapour. Molecules are chosen to fill series, and some have never been made.", "series": ["Loss of H from MH2I2 as a radical, in the gas", "Loss of H from SiH2Z2 as a radical, in the gas", "Loss of H from SiHₙI₄₋ₙ as a radical, in the gas"], "method": {"program": "The DFT code, in Gaussian basis sets, with all electrons and scalar relativity (X2C).", "structures": "Shapes, conformers and spins were searched with the learned potential OrbMol-v2. The lowest few of each spin were then relaxed in PBE0-D3(BJ), which also gave the harmonic vibrations. That used x2c-TZVPPall on C and H, and the energies' basis on other atoms.", "energies": "Single points on those structures, each with a search for lower electronic states, in x2c-TZVPPall (quadruple zeta from K on) with added diffuse functions, and with no counterpoise correction. Open shells are unrestricted, and so is a singlet where that lowers it. Each species has the spin that is lowest in ωB97M-V, which is the main method. ωB97M(2) is a double hybrid.", "CCSD(T)": "On restricted Hartree–Fock orbitals, in x2c-TZVPPall, plus MP2's change on going to x2c-QZVPPall with added diffuse functions. Hf to Hg instead have cc-pwCVTZ-PP and cc-pwCVQZ-PP, with core potentials. The valence is correlated, with any shells just under it, and the rest is frozen. It isn't extrapolated to a complete basis.", "thermal_terms": "An ideal gas at 1 bar, of rigid rotors with PBE0-D3(BJ)'s unscaled harmonic vibrations. The entropy of modes under about 100 cm⁻¹ is damped by Grimme's formula. Only one conformer counts, so entropies and free energies of floppy molecules are rough. All the methods share these terms, and the spin–orbit shift.", "charges_and_bond_orders": "Intrinsic charges and spin populations come from the DFT code's own form of intrinsic atomic orbitals, and bond orders are Wiberg–Mayer indices in similar orbitals.", "spin_orbit_coupling": "Its shift is that of self-consistent two-component PBE0, in a triple-zeta basis with spin–orbit core potentials on heavy atoms. A light degenerate radical has its first-order lowering instead, and a free F, Cl or Br atom has its hydride's shift plus that lowering (an atom's from the DFT code's built-in PBE atom)."}, "check_against_measurements": "On 36 measured main-group bond enthalpies (nearly all to H, halogens or alkyls, and none of them to Ga or In), ωB97M-V is off by a mean of 10 kJ/mol (3.1%), and passes the marks that were set beforehand. Its changes between like molecules are 18% off, and 40 of the 40 clear ones have the right sign. The other methods' mean errors are PBE0-D3(BJ) 4.7% on 39, r²SCAN-D4 5.4% on 39, ωB97M(2) 3.3%, CCSD(T) 3.3% on 38. Cases that the two ωB97M functionals were probably fitted to don't count for those.", "check_of_the_search": "Of 139 random reactions that were searched again, with 2.5 times the effort and other random starts, 0 of 263 species and 2 of 32 saddles came out over 4 kJ/mol lower. The largest fall in a barrier was 41 kJ/mol (13%). The reaction enthalpies moved by a mean of 0.1 kJ/mol (0.04%). That leaves out 1 whose repeat hadn't ended.", "products_less_reactants": {"enthalpy_at_298_K_kJ_per_mol": {"ωB97M-V": 365.2, "PBE0-D3(BJ)": 342.2, "r²SCAN-D4": 341.9, "ωB97M(2)": 365.7, "CCSD(T)": 364.1}, "agreement": "The 5 values agree on its sign. They span 24 kJ/mol, or 7% of ωB97M-V's.", "its_parts_kJ_per_mol": {"ωB97M-V electronic energy": 384.2, "spin–orbit shift": -1.0, "PBE0-D3(BJ) zero-point energy": -23.8, "heating to 298 K": 5.8}, "PBE0-D3(BJ)_entropy_at_298_K_J_per_mol_K": 124, "ωB97M-V_Gibbs_energy_at_1_bar_kJ_per_mol": {"298 K": 328, "500 K": 302, "700 K": 276}, "D3(BJ)_dispersion's_part_of_PBE0's_value_kJ_per_mol": 1.1}, "the_broken_bond_in_PBE0-D3(BJ)": {"ligand": "H", "distances_Å": {"Si–H": 1.477}, "bond_order": 0.91, "relaxed_force_constant_N_per_m": 291, "ligand's_intrinsic_charge_e": -0.1, "ligand's_Bader_charge_e": -0.64, "electronic_energy_to_part_the_unrelaxed_fragments_kJ_per_mol": 360, "their_relaxation_afterwards_kJ_per_mol": {"the rest": 0, "the ligand": 0}}, "ceilings_on_the_rate": {"method": "A rough ceiling, as no path was searched: the equilibrium constant, times the rate at which the two products would rejoin if every collision of hard spheres 5 Å across did so, and at most kT/h. A barrier to rejoining, a change of spin or the need to line up makes the real rate lower, perhaps by powers of ten. It's the forward rate alone, in the high-pressure limit, so a small molecule at a reactor's pressure can be far slower, and a surface far faster. The rates aren't checked against measurements, and an error of 10 kJ/mol changes one 8-fold at 300 °C. The methods share their entropies, whose error can be tenfold too, and isn't in the spread.", "200 °C": {"log10_of_the_rate_per_s": {"ωB97M-V": -23.2, "PBE0-D3(BJ)": -20.7, "r²SCAN-D4": -20.6, "ωB97M(2)": -23.3, "CCSD(T)": -23.1}, "spread_across_methods_in_powers_of_ten": 2.6, "in_ωB97M-V": {"set_by": "the products' parting", "ΔH_kJ_per_mol": 367, "log10_of_the_prefactor_of_exp(−ΔH/RT)_per_s": 17.4}}, "300 °C": {"log10_of_the_rate_per_s": {"ωB97M-V": -16.2, "PBE0-D3(BJ)": -14.1, "r²SCAN-D4": -14.0, "ωB97M(2)": -16.2, "CCSD(T)": -16.1}, "spread_across_methods_in_powers_of_ten": 2.2, "in_ωB97M-V": {"set_by": "the products' parting", "ΔH_kJ_per_mol": 368, "log10_of_the_prefactor_of_exp(−ΔH/RT)_per_s": 17.4}}, "400 °C": {"log10_of_the_rate_per_s": {"ωB97M-V": -11.2, "PBE0-D3(BJ)": -9.4, "r²SCAN-D4": -9.4, "ωB97M(2)": -11.2, "CCSD(T)": -11.1}, "spread_across_methods_in_powers_of_ten": 1.8, "in_ωB97M-V": {"set_by": "the products' parting", "ΔH_kJ_per_mol": 369, "log10_of_the_prefactor_of_exp(−ΔH/RT)_per_s": 17.4}}}, "species": [{"species": "SiH2I2", "name": "diiodosilane", "formula": "H2I2Si", "spin": "singlet", "starts_relaxed": {"by the learned potential": 16, "by DFT, until clearly higher": 3}, "in_PBE0-D3(BJ)": {"bonds_to_the_centre": [{"ligand": "H", "count": 2, "distances_Å": {"Si–H": 1.477}, "bond_order": 0.91, "relaxed_force_constant_N_per_m": 291, "ligand's_intrinsic_charge_e": -0.1}, {"ligand": "I", "count": 2, "distances_Å": {"Si–I": 2.431}, "bond_order": 1.0, "relaxed_force_constant_N_per_m": 188, "ligand's_intrinsic_charge_e": -0.15}], "angles_degrees": {"H–Si–H": [112], "H–Si–I": [108], "I–Si–I": [112]}, "centre's_charge_e": {"intrinsic": 0.5, "Bader": 2.46}, "dipole_moment_D": 0.81, "highest_filled_level_eV": -7.76, "orbital_gap_eV": 6.26, "zero_point_energy_kJ_per_mol": 49.0, "entropy_at_298_K_J_per_mol_K": 326, "strongest_harmonic_infrared_bands_[cm⁻¹,km/mol]": [[402, 82], [789, 325], [922, 105], [2246, 54], [2265, 41]], "atoms_Å": "Si 0.000 0.000 0.000; H 1.064 -0.823 -0.610; H 0.408 1.413 0.136; I -0.463 -0.875 2.220; I -1.961 -0.096 -1.434"}}, {"species": "SiHI2", "name": "hydridodiiodosilicon", "formula": "HI2Si", "spin": "doublet", "⟨S²⟩_in_ωB97M-V": 0.753, "starts_relaxed": {"by the learned potential": 16, "by DFT, until clearly higher": 3}, "in_PBE0-D3(BJ)": {"bonds_to_the_centre": [{"ligand": "H", "count": 1, "distances_Å": {"Si–H": 1.49}, "bond_order": 0.92, "relaxed_force_constant_N_per_m": 270, "ligand's_intrinsic_charge_e": -0.08}, {"ligand": "I", "count": 2, "distances_Å": {"Si–I": 2.436}, "bond_order": 1.09, "relaxed_force_constant_N_per_m": 179, "ligand's_intrinsic_charge_e": -0.11}], "angles_degrees": {"H–Si–I": [107], "I–Si–I": [113]}, "centre's_charge_e": {"intrinsic": 0.31, "Bader": 1.68}, "centre's_intrinsic_spin_population": 0.73, "dipole_moment_D": 0.6, "highest_filled_level_eV": -6.5, "orbital_gap_eV": 3.06, "zero_point_energy_kJ_per_mol": 25.2, "entropy_at_298_K_J_per_mol_K": 335, "strongest_harmonic_infrared_bands_[cm⁻¹,km/mol]": [[320, 10], [399, 90], [555, 5], [690, 106], [2170, 56]], "atoms_Å": "Si 0.000 0.000 0.000; H 1.221 0.735 0.434; I -1.146 1.389 -1.641; I 0.722 -2.137 -0.922"}}, {"species": "H", "name": "hydrogen atom", "formula": "H", "smiles": "[H]", "spin": "doublet", "⟨S²⟩_in_ωB97M-V": 0.75}], "run_times": ["search over shapes, conformers and spins, with the learned potential OrbMol-v2, 2 runs (4 to 5 atoms): 14 to 18 s each on 4 vCPUs (AMD EPYC, Intel Xeon).", "PBE0-D3(BJ) relaxations and vibrations, in the DFT code, 3 runs (1 to 5 atoms): 4 to 192 s each on 4 vCPUs (AMD EPYC, Intel Xeon).", "single points in four functionals, with PBE0's charges and bond orders, in the DFT code, 3 runs (1 to 5 atoms): 7 to 41 s each on 4 vCPUs (AMD EPYC, Intel Xeon).", "PBE0 single points without and with spin–orbit coupling, in the DFT code, 3 runs (1 to 5 atoms): 3 to 13 s each on 4 vCPUs (AMD EPYC).", "CCSD(T) in a triple-zeta basis, and MP2 in a quadruple-zeta one, in the DFT code, 2 runs (4 to 5 atoms): 12 to 31 s each on 8 vCPUs (AMD EPYC).", "CCSD(T) in a triple-zeta basis, and MP2 in a quadruple-zeta one, in the DFT code (1 atoms): 2 s on 4 vCPUs (AMD EPYC).", "PBE0-D3(BJ) single points of the two unrelaxed fragments, in the DFT code (4 atoms): 5 s on 4 vCPUs (AMD EPYC)."]}